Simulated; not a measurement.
{"formula": "BiCuW2O8", "space_group": "P-1", "property": "surface energy and band edges", "of": {"face": "(0 1 0)", "termination": "half a plane of BiCu, with O at 1.32 Å beneath it as cut"}, "method": {"name": "r²SCAN on a slab, with HSE06 for the band edges that are marked so", "program": "dft", "known_error": "In our tests on ten faces, ionisation energies were on average 0.4 eV off in HSE06 and 0.8 in r²SCAN, and up to 1.1 and 1.7 too low (MgO), and seven faces' affinities 0.3 and 0.4 eV off on average, and up to 0.9 and 1.2; the surface energy is untested."}, "notes": ["The band edges are the crystal's own, and leave out the face's states in the gap.", "The cut leaves half of one plane on each side, and a face that ends in a whole plane can have very different values.", "The slab is bare and stoichiometric. A learned potential (PET-OMat) chose its cut and starting positions, from which r²SCAN relaxed it, with its middle held. A reconstruction may have been missed.", "The remaining notes are on the crystal's structure and ground state.", "A measured crystal that otherwise matches it is reported with a distortion to a lower symmetry, which the calculated one lacks.", "r²SCAN binds monovalent Cu in oxides too weakly against divalent Cu and the metal, by about 0.1 eV for each Cu atom in our test against measurement. So it makes Cu₂O unstable against CuO and Cu, though the real one is stable.", "r²SCAN puts Cu's and Ag's filled d levels too high, so such a compound's gap is typically 0.8 to 1.5 eV too narrow, and can close.", "With spin–orbit coupling a gap in r²SCAN is usually too narrow, so it needn't be nearer the real one than the gap without."], "caution": "Some of these results are doubtful; see the notes after them.", "structure": {"cell": {"a": 5.01, "b": 6.052, "c": 6.161, "alpha": 109.45, "beta": 92.08, "gamma": 112.49}, "sites": [["Bi", "1a", 0, 0, 0], ["Cu", "1f", 0.5, 0, 0.5], ["W", "2i", 0.2443, 0.4767, 0.6667], ["O", "2i", 0.003, 0.254, 0.7759], ["O", "2i", 0.032, 0.6899, 0.6623], ["O", "2i", 0.4608, 0.2968, 0.5227], ["O", "2i", 0.4965, 0.7255, 0.9244]], "relaxed_in": "r²SCAN", "starting_structure": "a measured one from the Crystallography Open Database", "slab": {"atoms": 96, "thickness_A": 20.7, "surface_cell": {"a": 7.8, "b": 8.08, "gamma": 78.2}}}, "values": {"surface_energy_J_per_m2": 0.53, "ionisation_energy_eV": 3.82, "electron_affinity_eV": 2.47, "ionisation_energy_hse06_eV": 4.46, "electron_affinity_hse06_eV": 2.09, "gap_at_face_eV": 1.21, "empty_surface_states_below_conduction_bottom_eV": 0.14, "tensile_surface_stress_averaged_over_directions_N_per_m": -0.5, "outer_atoms_move_out_from_slab_middle_A": {"Bi": -0.37, "Cu": -1.13}}, "ground_state": {"method": "r²SCAN", "program": "dft", "energy_above_hull_meV_per_atom": 28, "magnetic_order": "none"}, "notes_on_the_results": {"notes": ["Relaxing forms new Cu–O bonds of 1.79 Å in place of severed ones.", "It moves Cu atoms by up to 2.2 Å, so the values are of a face that has rearranged, and may no longer end as it was cut.", "The cut breaks 9.7 Bi–O (2.35 to 2.38 Å) and 3.2 Cu–O (1.84 Å) bonds per nm², besides 6.5 Cu–O (2.57 to 2.84 Å) contacts, for the two new faces together.", "The values leave out spin–orbit coupling, which takes the crystal's gap from 1.35 to 0.94 eV, and can move both band edges.", "The remaining notes are on the crystal's structure and ground state.", "The crystal's relaxation began in space group P1 with 12 atoms in the primitive cell, and ended within 0.03 Å of the higher symmetry of space group P-1."]}, "run_times": {"this_property": ["The learned potential PET-OMat, first guess at the structure, which DFT may not use (12 atoms): 11 s on 4 vCPUs (AMD EPYC).", "The learned potential PET-OMat, screening and relaxations of candidate slabs, 3 runs (at most 128 atoms): from 2.8 min (1 face) to 11 min (13 faces) on 16 vCPUs (AMD EPYC), summing to 17 min.", "r²SCAN relaxation in a fixed cell, 6 runs (cell with vacuum): from 42 s (48 atoms, 6 k-points, 10 steps) to 1.7 min (96 atoms, 6 k-points, 9 steps) on 16 vCPUs (AMD EPYC), summing to 6.5 min.", "r²SCAN single point, 11 runs: from 9 s (24 atoms, 45 k-points) to 66 s (96 atoms, 9 k-points, cell with vacuum) on 16 vCPUs (AMD EPYC), summing to 5.2 min.", "r²SCAN single point (12 atoms, 96 k-points): 14 s on 4 vCPUs (AMD EPYC).", "r²SCAN single point with band energies, 3 runs (cell with vacuum): from 70 s (72 atoms, 12 k-points, bands at 20 k-points) to 2.2 min (96 atoms, 9 k-points, bands at 20 k-points) on 16 vCPUs (AMD EPYC), summing to 4.7 min.", "r²SCAN single point with band energies, 2 runs (12 atoms, bands at 1 k-point): 10 s (48 k-points) and 18 s (120 k-points) on 4 vCPUs (AMD EPYC).", "HSE06 single point with band energies (12 atoms, 120 k-points, bands at 5 k-points): 48 s on 16 vCPUs (AMD EPYC).", "HSE06 single point, 3 runs (cell with vacuum): from 51 s (48 atoms, 4 k-points) to 1.8 min (48 atoms, 6 k-points) on 16 vCPUs (AMD EPYC), summing to 4.3 min.", "Together these used 10 vCPU-hours.", "These runs were for 3 cuts of its faces together."]}}